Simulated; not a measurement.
{"formula": "SrEuAl3O7", "space_group": "Cmm2", "property": "electric field gradients and quadrupole couplings", "method": {"name": "r²SCAN", "program": "dft", "known_error": "In our tests on 74 crystals, none a known magnet or with a U, 83 quadrupole couplings lay typically 10% from the measured ones, but small ones can be far off, and in four salts with nearly degenerate d orbitals Fe's Mössbauer splittings were mostly 1.6 to 3 times too large."}, "notes": ["The gradients are for atoms at rest. Vzz is the tensor's principal value of largest size. A coupling is the size of eQVzz/h, for the isotope's tabulated quadrupole moment Q (Stone, IAEA, INDC(NDS)-0833, 2021). A site's number counts its element's sites in the structure's order.", "Spin–orbit coupling is left out, which can move the gradients at and beside Eu. In our tests it moved some heavy elements' by next to nothing, and Bi's in Bi₂Se₃ by over half.", "The gradients are those of the magnetic state, whose order, uneven filling of the orbitals or slight distortion can give a site a gradient or an asymmetry that the structure's symmetry forbids. Where it makes a site's atoms differ, the largest is given. An NQR line leaves out the hyperfine field of that order, which would split it.", "The remaining notes are on the crystal's structure and ground state.", "r²SCAN puts Eu's filled 4f levels too high, which narrows the gap of a compound of divalent Eu or closes it, and its volume can be 5% too small. It also binds trivalent Eu too weakly, by about 0.6 eV for each Eu atom beyond its usual error, in our test against measurement.", "Beside the open 4f shell of trivalent Ce, Eu or Yb, the gap in r²SCAN usually opens at the 4f levels, and was 4 to 8 times too narrow in our tests on five oxides.", "r²SCAN can choose the wrong magnetic order, or give one to a crystal that really has none."], "caution": "Some of these results are doubtful; see the notes after them.", "structure": {"cell": {"a": 11.01, "b": 11.125, "c": 5.165}, "sites": [["Sr", "4e", 0, 0.1615, 0], ["Eu", "4d", 0.3389, 0, 0.0224], ["Al", "4c", 0.25, 0.25, 0.503], ["Al", "4d", 0.1474, 0, 0.469], ["Al", "4e", 0, 0.3592, 0.5486], ["O", "2a", 0, 0, 0.3524], ["O", "2b", 0, 0.5, 0.7017], ["O", "4d", 0.1576, 0, 0.8033], ["O", "4e", 0, 0.3718, 0.2117], ["O", "8f", 0.1254, 0.2898, 0.6941], ["O", "8f", 0.2175, 0.1229, 0.3091]], "relaxed_in": "r²SCAN", "starting_structure": "a guess, made by putting other elements into another crystal's structure, and relaxing or resizing it with learned potentials"}, "values": {"sites": {"Sr": {"Vzz_1e21_V_per_m2": -7.35, "asymmetry": 0.35, "isotope": "87Sr", "quadrupole_coupling_size_MHz": 54.2, "highest_NQR_line_MHz": 8.95}, "Eu": {"Vzz_1e21_V_per_m2": null}, "Al1": {"Vzz_1e21_V_per_m2": -1.07, "asymmetry": 0.22, "Vzz_axis": "at 40° to its shortest bond (to O)", "isotope": "27Al", "quadrupole_coupling_size_MHz": 3.78, "highest_NQR_line_MHz": 1.12}, "Al2": {"Vzz_1e21_V_per_m2": -1.74, "asymmetry": 0.55, "Vzz_axis": "towards a neighbouring O", "isotope": "27Al", "quadrupole_coupling_size_MHz": 6.18, "highest_NQR_line_MHz": 1.76}, "Al3": {"Vzz_1e21_V_per_m2": -1.52, "asymmetry": 0.74, "Vzz_axis": "towards a neighbouring O", "isotope": "27Al", "quadrupole_coupling_size_MHz": 5.39, "highest_NQR_line_MHz": 1.49}, "O1": {"Vzz_1e21_V_per_m2": 1.72, "asymmetry": 0.32, "isotope": "17O", "quadrupole_coupling_size_MHz": 1.06, "highest_NQR_line_MHz": 0.313}, "O2": {"Vzz_1e21_V_per_m2": -0.85, "asymmetry": 0.26, "isotope": "17O", "quadrupole_coupling_size_MHz": 0.526, "highest_NQR_line_MHz": 0.156}, "O3": {"Vzz_1e21_V_per_m2": -1.03, "asymmetry": 0.27, "isotope": "17O", "quadrupole_coupling_size_MHz": 0.638, "highest_NQR_line_MHz": 0.189}, "O4": {"Vzz_1e21_V_per_m2": -1.71, "asymmetry": 0.83, "isotope": "17O", "quadrupole_coupling_size_MHz": 1.06, "highest_NQR_line_MHz": 0.288}, "O5": {"Vzz_1e21_V_per_m2": -2.09, "asymmetry": 0.16, "isotope": "17O", "quadrupole_coupling_size_MHz": 1.3, "highest_NQR_line_MHz": 0.387}, "O6": {"Vzz_1e21_V_per_m2": -1.97, "asymmetry": 0.78, "isotope": "17O", "quadrupole_coupling_size_MHz": 1.22, "highest_NQR_line_MHz": 0.335}}}, "ground_state": {"method": "r²SCAN", "program": "dft", "energy_above_hull_meV_per_atom": 15, "magnetic_order": "ferromagnetic", "kind_of_order_is_decided_in_this_method": false}, "notes_on_the_results": {"notes": ["In 10²¹ V/m², Vzz comes out as −23.9 (asymmetry 0.49) at Eu. That isn't given as a value, since the f shell isn't half full, and this calculation can't be relied on for which of its orbitals are filled.", "By Löwdin's projections, Al1's p orbital along the axis of Vzz holds 0.41 electrons, and the two across it 0.40 each on average; Al2's p orbital along the axis of Vzz holds 0.44 electrons, and the two across it 0.40 each on average; Al3's p orbital along the axis of Vzz holds 0.44 electrons, and the two across it 0.40 each on average. These counts move charge from anions to cations, so they compare only between sites with like neighbours, and to about 0.03 electron. In our tests an imbalance of under 0.2 electron followed the gradient poorly.", "Where the asymmetry is near 1, Vzz's sign and axis say little.", "The remaining notes are on the crystal's structure and ground state.", "Its Eu has a moment of about 6 μB, which marks it as trivalent, or nearly so. The real trivalent ion has no moment in its ground state, since its orbital moment, which is left out here, cancels its spin. r²SCAN also puts its one empty majority-spin 4f level at or just above the Fermi level, which closes any real gap or makes it far too narrow.", "The magnetic order is undecided, since the lowest states are too close to rank with confidence."]}, "run_times": {"this_property": ["r²SCAN single point with electric field gradients (24 atoms, 128 k-points, spin-polarised): 62 s on 16 vCPUs (Intel Xeon).", "r²SCAN single point (24 atoms, 128 k-points, spin-polarised): 96 s on 16 vCPUs (Intel Xeon).", "Together these used 42 vCPU-minutes."]}}